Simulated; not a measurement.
{"formula": "Na3PuTi2S6", "space_group": "C2/m", "property": "band gap", "method": {"name": "HSE06, without phonons or spin–orbit coupling", "program": "dft", "known_error": "We have no test on such magnets, and in our tests on four magnetic dioxides of actinides HSE06 missed the measured gap by 0.3 eV on average."}, "notes": ["The least direct gap is taken within one spin.", "HSE06's band edges were sought on its k-mesh, at points where the ground state's bands lie at or near their edges, and where its own levels pointed to a narrower gap. So a place that symmetry doesn't fix is usually taken from those bands, and is only rough.", "HSE06 can hold up moments and open a false gap in a compound that is really a metal, as many with one d electron or a mixed valence are.", "HSE06 with spin–orbit coupling isn't set up here for magnets.", "Spin–orbit coupling, which is left out, splits a partly filled f shell, and may change this gap markedly.", "Coordinates of k are in the reciprocal axes of the conventional cell.", "The remaining notes are on the crystal's structure and ground state.", "A partly filled 5f shell has several states in r²SCAN, and a calculation can end in one that is up to 0.1 eV per atom above the lowest, with another gap and another ranking of the magnetic orders.", "r²SCAN puts the filled 5f levels of plutonium too high and the empty ones too low, which can close a gap, and then makes its magnetic order unreliable.", "Without a U, r²SCAN can turn an insulating sulfide or selenide with moments into a metal, as r²SCAN did GaV₄S₈ in our tests, though most such metals had no gap in HSE06 either.", "r²SCAN can give a metal moments that are too large, or that the real one lacks, and can choose the wrong order."], "caution": "The crystal's structure or ground state is in some doubt; see the notes after the results.", "values": {"band_gap_eV": 0.96, "gap_type": "indirect", "valence_top_at": "near k = (0.4, 0, −0.18)", "conduction_bottom_at": "zone-boundary point k = (0, 1, 0)", "least_direct_gap_eV": 1.09, "least_direct_gap_at": "zone-boundary point k = (0, 1, 0)", "band_gap_with_spin_orbit_eV": null}, "structure": {"cell": {"a": 6.488, "b": 11.336, "c": 6.96, "beta": 108.55}, "sites": [["Na", "2a", 0, 0, 0], ["Na", "4g", 0, 0.3376, 0], ["Pu", "2d", 0, 0.5, 0.5], ["Ti", "4h", 0, 0.1653, 0.5], ["S", "4i", 0.217, 0, 0.7197], ["S", "8j", 0.2509, 0.1804, 0.2843]], "relaxed_in": "r²SCAN", "starting_structure": "a calculated one from the Alexandria database"}, "ground_state": {"method": "r²SCAN", "program": "dft", "energy_above_hull_meV_per_atom": 30, "band_gap_eV": 0.0, "band_gap_with_spin_orbit_eV": 0.0, "magnetic_order": "ferromagnetic", "kind_of_order_is_decided_in_this_method": false}, "notes_on_the_results": {"notes": ["Both edges belong to the majority spin.", "The structure was relaxed as a metal's, since r²SCAN leaves it no gap.", "The remaining notes are on the crystal's structure and ground state.", "The ground state's moments on plutonium are the spins alone, without the orbital moments that spin–orbit coupling brings. The real moments on plutonium, and their order, may be quite different, or they may vanish.", "The magnetic order is undecided, since the lowest states are too close to rank with confidence.", "Spin–orbit coupling takes the ground state's density of states at the Fermi level from 0.20 to 0.11 per eV per atom."]}, "run_times": {"this_property": ["HSE06 single point with band energies, 2 runs (12 atoms, 80 k-points, bands at 11 k-points, spin-polarised): 9.2 to 21 min each on 16 vCPUs.", "PBEsol+U single point, 2 runs (12 atoms, 18 k-points, spin-polarised): 25 to 47 s each on 4 vCPUs (Intel Xeon).", "PBEsol+U search for the lowest filling of the orbitals (12 atoms, 18 k-points, spin-polarised, light settings): 1.9 min on 4 vCPUs (Intel Xeon).", "Together these used 8.3 vCPU-hours."]}}